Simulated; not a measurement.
{"formula": "AgBiF4", "space_group": "P4/mmm", "property": "refractive index and optical absorption", "method": {"name": "r²SCAN by independent particles, moved to HSE06's gap, without excitons, local fields, phonons or spin–orbit coupling", "program": "dft", "known_error": "In our tests on 54 crystals with direct gaps over 1.2 eV, it missed the refractive index measured below the gap by 3% on average, while Abbe numbers were about a quarter too high, and absorption near the edge was often only half the measured."}, "notes": ["If p, d or f levels of Bi form a band edge, spin–orbit coupling mixes them, which can brighten a weak or forbidden transition, though not one that parity forbids, and can shrink the spread between polarisations.", "The onsets share the error of HSE06's gap. In our tests on 56 compounds of Tl, Pb or Bi, HSE06 without spin–orbit coupling missed the measured gap by 0.5 eV on average, and was usually too wide.", "The remaining notes are on the crystal's structure and ground state.", "r²SCAN puts Cu's and Ag's filled d levels too high, so such a compound's gap is typically 1 to 2 eV too narrow, and can close.", "With spin–orbit coupling a gap in r²SCAN is usually too narrow, so it needn't be nearer the real one than the gap without."], "caution": "Some of these results are doubtful; see the notes after them.", "values": {"refractive_index_at_long_wavelengths": 1.75, "electronic_permittivity": 3.06, "refractive_index_at_589_nm": 1.77, "refractive_index_at_589_nm_by_polarisation": {"across c": 1.78, "along c": 1.77}, "birefringence_at_long_wavelengths": 0.006, "birefringence_at_589_nm": 0.005, "abbe_number": 42, "onset_of_direct_absorption_at_1_per_μm_eV": 5.41, "onset_above_band_gap_eV": 1.6, "onset_of_direct_absorption_at_10_per_μm_eV": 5.94, "direct_absorption_at_589_nm_per_μm": 0, "efficiency_of_an_ideal_solar_cell_0.5_μm_thick_by_direct_absorption_percent": 0.0}, "structure": {"cell": {"a": 3.957, "c": 5.816}, "sites": [["Ag", "1a", 0, 0, 0], ["Bi", "1d", 0.5, 0.5, 0.5], ["F", "4i", 0, 0.5, 0.2734]], "relaxed_in": "r²SCAN", "starting_structure": "a calculated one, made by putting other elements into a structure from the Materials Project or the Crystallography Open Database and relaxing it with the learned potential PET-OMat"}, "ground_state": {"method": "r²SCAN", "program": "dft", "energy_above_hull_meV_per_atom": 19, "magnetic_order": "none"}, "notes_on_the_results": {"notes": ["Every transition is moved up by 1.40 eV, which makes the least direct gap 3.91 eV, as in HSE06. The band gap in HSE06 is 3.81 eV, and without phonons nothing is absorbed between the two.", "The transition across r²SCAN's least direct gap, at Z, is forbidden or nearly so: its Kane energy 2|p|²/m is under 0.01 eV. The first transition at that point whose mean Kane energy is 1 eV or more lies 2.70 eV higher.", "Direct absorption that is under 1 per μm, but can still matter in a thick piece, begins at the least direct gap of 3.91 eV.", "Some polarisation reaches 1 per μm at 5.14 eV, and at 5.63 eV all of them do, a spread of 0.49 eV. By axis, it is first reached at 5.63 eV across c and 5.14 eV along c.", "Up to 11 eV, the mean ε₂, smoothed, has peaks of 4.7 at 7.7 eV and 3.2 at 9.4 eV.", "Spin–orbit coupling, which is left out, narrows the least direct gap by 0.58 eV, and may move the onsets by as much."]}, "run_times": {"this_property": ["HSE06 single point with band energies (6 atoms, 108 k-points, bands at 3 k-points): 11 s on 16 vCPUs (AMD EPYC).", "r²SCAN single point with independent-particle optics, 2 runs (6 atoms, 245 k-points): 7 s (1 k-point for the optics, 11 empty bands) and 67 s (20 empty bands) on 4 vCPUs (AMD EPYC).", "Together these used 7.9 vCPU-minutes."]}}